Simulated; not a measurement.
{"formula": "La8Ru3Rh2", "space_group": "C2/m", "property": "relaxed structure and formation energy", "method": {"name": "r²SCAN", "program": "dft", "known_error": "On alloys and other crystals with few anions or none in our tests, it missed measured formation enthalpies by 0.05 eV per atom and volumes by 1.5% on average. Its competing phases and elements may have used any of our builds. Put on one zero, their energies agreed within 0.13 meV per atom in nine of ten, but about one magnetic run in fifty ended in another state."}, "notes": ["DFT took every step of the relaxation. No distortion of lower symmetry was looked for, except any that an order of spins or orbitals brings, so the crystal may be unstable against one.", "The hull is built from a list of measured and predicted phases of these elements, in the same method. Most of those were relaxed by a learned potential and then loosely by DFT, which in a few left the potential's cell as it was.", "In our tests the cohesive energies of 22 transition metals missed by 0.4 eV per atom on average, and a compound carries its elements' errors in proportion.", "The states at the Fermi level are averaged over about 0.1 eV.", "A label such as La1 counts that element's sites, in the structure's order.", "The formation energy is relative to double hcp La, hcp Ru and fcc Rh.", "Our list of phases has no other structure of this formula, so none was compared."], "caution": "Some of these results are doubtful; see the notes after them.", "values": {"formation_energy_eV_per_atom": -0.421, "energy_above_hull_meV_per_atom": 49, "cohesive_energy_eV_per_atom": 5.13, "band_gap_eV": 0.0, "states_at_fermi_level_per_eV_per_atom": 0.33, "unenhanced_sommerfeld_coefficient_mJ_per_K2_per_mol_of_atoms": 0.77, "density_g_per_cm3": 6.91, "volume_Å3_per_atom": 29.95, "magnetic_order": "none", "dimensions_of_bonding": 3, "is_polar": false, "nearest_neighbours_Å": {"La–Ru": 2.73, "La–Rh": 2.84}, "neighbours": {"La1": "3 Ru (1 at 2.75 and 2 at 2.95 Å), 1 Rh at 2.96 Å and 1 La at 3.79 Å", "La2": "2 Ru at 2.73 Å, 1 Rh at 2.99 Å and 12 La at 3.78 to 4.24 Å", "La3": "2 Rh at 2.84 and 2.96 Å, 2 Ru at 2.88 and 2.93 Å and 11 La at 3.91 to 4.21 Å", "Ru1": "6 La (2 at 2.75 and 4 at 2.93 Å) and 2 Rh at 3.17 Å", "Ru2": "6 La (2 at 2.73, 2 at 2.88 and 2 at 2.95 Å) [octahedron, angles 80 to 96°]", "Rh": "6 La (2 at 2.84, 3 at 2.96 and 1 at 2.99 Å) and 1 Ru at 3.17 Å"}, "shortest_distances_of_other_pairs_Å": {"Ru–Ru": 3.94}, "lowest_mixture_of_other_formulas": [{"formula": "La2Ru", "space_group": "Pnma", "share_of_atoms": 0.692, "formation_energy_eV_per_atom": -0.319, "structure_is_from": "OQMD"}, {"formula": "LaRh", "space_group": "P6_3/mmc", "share_of_atoms": 0.308, "formation_energy_eV_per_atom": -0.812, "structure_is_from": "Alexandria"}], "energy_above_that_mixture_meV_per_atom": 49, "lower_form_from_a_second_start": {"space_group": "C2/m", "cell": {"a": 13.244, "b": 8.213, "c": 7.103, "beta": 92.33}, "sites": [["La", "4i", 0.1067, 0, 0.3314], ["La", "4i", 0.3703, 0, 0.6763], ["La", "8j", 0.1243, 0.2582, 0.8272], ["Ru", "2a", 0, 0, 0], ["Ru", "4h", 0, 0.3172, 0.5], ["Rh", "4i", 0.2388, 0, 0.9951]]}}, "structure": {"cell": {"a": 12.928, "b": 8.477, "c": 7.107, "beta": 90.49}, "sites": [["La", "4i", 0.1122, 0, 0.3303], ["La", "4i", 0.3836, 0, 0.6589], ["La", "8j", 0.1271, 0.2482, 0.8334], ["Ru", "2a", 0, 0, 0], ["Ru", "4h", 0, 0.2673, 0.5], ["Rh", "4i", 0.2453, 0, 0.9941]], "relaxed_in": "r²SCAN", "before_relaxation": {"source": "a calculated one from the Alexandria database", "space_group": "C2/m", "cell": {"a": 12.983, "b": 8.452, "c": 7.135, "beta": 90.38}, "sites": [["La", "4i", 0.1131, 0, 0.3331], ["La", "4i", 0.3803, 0, 0.6606], ["La", "8j", 0.1254, 0.2501, 0.8336], ["Ru", "2a", 0, 0, 0], ["Ru", "4h", 0, 0.2666, 0.5], ["Rh", "4i", 0.2447, 0, 0.9956]]}}, "notes_on_the_results": {"notes": ["Started from a learned potential's guess instead, DFT relaxes the crystal into another form, with space group C2/m and 29.69 Å³ per atom, which is 9 meV per atom lower, and which the energy above the hull doesn't count.", "Neighbours in that form: La1 has 3 Ru (1 at 2.70 and 2 at 3.22 Å), 1 Rh at 3.02 Å and 3 La (1 at 3.78 and 2 at 3.85 Å). La2 has 2 Ru at 2.64 Å (69° apart), 1 Rh at 2.91 Å and 11 La at 4.01 to 4.18 Å. La3 has 2 Ru at 2.83 and 2.98 Å, 2 Rh at 2.84 and 2.94 Å and 12 La at 3.85 to 4.27 Å. Ru1 has 6 La (2 at 2.70 and 4 at 2.98 Å) and 2 Rh at 3.16 Å. Ru2 has 6 La (2 at 2.64, 2 at 2.83 and 2 at 3.22 Å) and 1 Ru at 3.00 Å. Rh has 6 La at 2.84 to 3.02 Å and 1 Ru at 3.16 Å.", "The other values and the later notes are of the crystal, and not of that form.", "No lower state came from starting with parallel spins."]}, "run_times": {"relaxation_and_ground_state": ["The learned potential PET-MAD, first guess at the structure, which DFT may not use (13 atoms): 15 s on 4 vCPUs (AMD EPYC).", "r²SCAN single point, 4 runs (13 atoms): from 20 s (90 k-points, light settings) to 57 s (30 k-points, spin-polarised) on 4 vCPUs (AMD EPYC), summing to 2.5 min.", "r²SCAN single point, 6 runs (13 atoms): from 14 s to 20 s (both of those: 90 k-points, spin-polarised, light settings) on 16 vCPUs (AMD EPYC), summing to 1.7 min.", "r²SCAN relaxation, 3 runs (13 atoms): from 11 s (48 k-points, 4 steps) to 33 s (96 k-points, 7 steps) on 16 vCPUs (AMD EPYC), summing to 64 s.", "r²SCAN single point with band energies (13 atoms, 120 k-points, bands at 164 k-points): 41 s on 16 vCPUs (AMD EPYC).", "Together these used 66 vCPU-minutes."]}}